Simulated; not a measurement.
{"series": "recombinative desorption, as the crystal changes (reaction: Cl* + H* → HCl(g); face: (110); cover of the other sites: none; site: two top atoms that face each other across a trough)", "what_changes": "the crystal", "about": "These values are gathered from the members' own records, and the series may have further members that aren't given here. A pair of members is compared in the methods that have both. The methods disagree on it if two put it in opposite orders, each by more than any stated margin, and it's otherwise too close to tell if one is within that margin. Signs are counted likewise. A percentage is null where the mean size is within the margin. Agreement between methods doesn't show that they're right.", "quantities": [{"quantity": "the barrier from the lowest earlier minimum on the surface to the saddle, in eV", "methods_and_checks": ["Plane-wave PAW DFT on slabs in the DFT code, with no zero-point terms. A learned potential proposed the structures, r²SCAN+rVV10 converged them, and any other method is a single point on those. This sort of step missed our check against measurements. Against 6 measured barriers to the desorption of H₂ from Si, Ge and diamond, and of HCl and HBr from Ge, with zero-point terms added and the lowest of our mechanisms for each, r²SCAN+rVV10 was off by 0.33 eV on average (15% of their mean size), and too high in 4. On the same structures the error was 0.34 eV (15%) in HSE06-D3(BJ), 0.43 eV (19%) in rev-vdW-DF2, 0.49 eV (21%) in RPBE. Of 8 differences over 0.3 eV between those cases, r²SCAN+rVV10 had the right sign in 8, and was off by 0.63 eV (39%) on average. Most of the references rest on desorption peaks with an assumed prefactor, and are uncertain by about 15%. The largest misses, on diamond, are each for one mechanism. RPBE has no dispersion term, so can put a state that dispersion binds, as it does a large adsorbed molecule, far too high. The methods' agreement is therefore also counted without it."], "members": [{"member": "AlSb, at two top atoms that face each other across a trough (Al–Cl and Sb–H)", "note": "The path rises with no saddle."}, {"member": "GaAs, at two top atoms that face each other across a trough (Ga–Cl and As–H)", "note": "No path was found."}, {"member": "GaSb, at two top atoms that face each other across a trough (Ga–Cl and Sb–H)", "r²SCAN+rVV10": 0.5, "HSE06-D3(BJ)": 0.54, "rev-vdW-DF2": 0.43, "RPBE": 0.47, "ωB97M-V": 0.75}, {"member": "InAs, at two top atoms that face each other across a trough (In–Cl and As–H)", "r²SCAN+rVV10": 0.48, "HSE06-D3(BJ)": 0.51, "rev-vdW-DF2": 0.42, "RPBE": 0.43, "ωB97M-V": 0.71}, {"member": "InP, at two top atoms that face each other across a trough (In–Cl and P–H)", "note": "Its own record lists a doubt. Its saddle is very loose, or another motion's.", "r²SCAN+rVV10": 1.02, "HSE06-D3(BJ)": 1.02, "rev-vdW-DF2": 0.95, "RPBE": 0.88, "ωB97M-V": 1.02}, {"member": "InSb, at two top atoms that face each other across a trough (In–Cl and Sb–H)", "r²SCAN+rVV10": 0.42, "HSE06-D3(BJ)": 0.47, "rev-vdW-DF2": 0.37, "RPBE": 0.41, "ωB97M-V": 0.71}], "agreement": {"margin": 0.03, "all methods but RPBE": {"on_each_member's_sign": {"agree": 4, "disagree": 0}, "on_each_pair's_order": {"agree": 4, "disagree": 0, "too_close_to_tell": 2}}, "all methods": {"on_each_member's_sign": {"agree": 4, "disagree": 0}, "on_each_pair's_order": {"agree": 4, "disagree": 0, "too_close_to_tell": 2}}, "HSE06-D3(BJ) against r²SCAN+rVV10": {"on_each_member's_sign": {"agree": 4, "disagree": 0}, "on_each_pair's_order": {"agree": 5, "disagree": 0, "too_close_to_tell": 1}, "mean_difference": 0.03, "mean_absolute_difference_as_percent_of_the_mean_size": 5.0, "mean_absolute_difference_in_changes_between_members_as_percent_of_their_mean_size": 8.8}, "rev-vdW-DF2 against r²SCAN+rVV10": {"on_each_member's_sign": {"agree": 4, "disagree": 0}, "on_each_pair's_order": {"agree": 5, "disagree": 0, "too_close_to_tell": 1}, "mean_difference": -0.0625, "mean_absolute_difference_as_percent_of_the_mean_size": 10.3, "mean_absolute_difference_in_changes_between_members_as_percent_of_their_mean_size": 3.8}, "ωB97M-V against r²SCAN+rVV10": {"on_each_member's_sign": {"agree": 4, "disagree": 0}, "on_each_pair's_order": {"agree": 4, "disagree": 0, "too_close_to_tell": 2}, "mean_difference": 0.193, "mean_absolute_difference_as_percent_of_the_mean_size": 31.8, "mean_absolute_difference_in_changes_between_members_as_percent_of_their_mean_size": 48.9}, "RPBE against r²SCAN+rVV10": {"on_each_member's_sign": {"agree": 4, "disagree": 0}, "on_each_pair's_order": {"agree": 4, "disagree": 0, "too_close_to_tell": 2}, "mean_difference": -0.0575, "mean_absolute_difference_as_percent_of_the_mean_size": 9.5, "mean_absolute_difference_in_changes_between_members_as_percent_of_their_mean_size": 22.5}}}, {"quantity": "the largest rise on the whole way from the reactants to the products, any desorption included, in eV", "methods_and_checks": ["Plane-wave PAW DFT on slabs in the DFT code, with no zero-point terms. A learned potential proposed the structures, r²SCAN+rVV10 converged them, and any other method is a single point on those. This sort of step missed our check against measurements. Against 6 measured barriers to the desorption of H₂ from Si, Ge and diamond, and of HCl and HBr from Ge, with zero-point terms added and the lowest of our mechanisms for each, r²SCAN+rVV10 was off by 0.33 eV on average (15% of their mean size), and too high in 4. On the same structures the error was 0.34 eV (15%) in HSE06-D3(BJ), 0.43 eV (19%) in rev-vdW-DF2, 0.49 eV (21%) in RPBE. Of 8 differences over 0.3 eV between those cases, r²SCAN+rVV10 had the right sign in 8, and was off by 0.63 eV (39%) on average. Most of the references rest on desorption peaks with an assumed prefactor, and are uncertain by about 15%. The largest misses, on diamond, are each for one mechanism. RPBE has no dispersion term, so can put a state that dispersion binds, as it does a large adsorbed molecule, far too high. The methods' agreement is therefore also counted without it."], "members": [{"member": "AlSb, at two top atoms that face each other across a trough (Al–Cl and Sb–H)", "note": "No saddle was found. Its own record lists a doubt.", "r²SCAN+rVV10": 1.37, "HSE06-D3(BJ)": 1.39, "rev-vdW-DF2": 1.24, "RPBE": 0.86, "ωB97M-V": 1.39}, {"member": "GaAs, at two top atoms that face each other across a trough (Ga–Cl and As–H)", "note": "No path was found."}, {"member": "GaSb, at two top atoms that face each other across a trough (Ga–Cl and Sb–H)", "r²SCAN+rVV10": 0.91, "HSE06-D3(BJ)": 0.94, "rev-vdW-DF2": 0.78, "RPBE": 0.47, "ωB97M-V": 0.9}, {"member": "InAs, at two top atoms that face each other across a trough (In–Cl and As–H)", "r²SCAN+rVV10": 1.05, "HSE06-D3(BJ)": 1.06, "rev-vdW-DF2": 0.89, "RPBE": 0.51, "ωB97M-V": 1.05}, {"member": "InP, at two top atoms that face each other across a trough (In–Cl and P–H)", "note": "Its own record lists a doubt.", "r²SCAN+rVV10": 1.38, "HSE06-D3(BJ)": 1.4, "rev-vdW-DF2": 1.23, "RPBE": 0.88, "ωB97M-V": 1.39}, {"member": "InSb, at two top atoms that face each other across a trough (In–Cl and Sb–H)", "r²SCAN+rVV10": 0.79, "HSE06-D3(BJ)": 0.8, "rev-vdW-DF2": 0.68, "RPBE": 0.41, "ωB97M-V": 0.8}], "agreement": {"margin": 0.03, "all methods but RPBE": {"on_each_member's_sign": {"agree": 5, "disagree": 0}, "on_each_pair's_order": {"agree": 9, "disagree": 0, "too_close_to_tell": 1}}, "all methods": {"on_each_member's_sign": {"agree": 5, "disagree": 0}, "on_each_pair's_order": {"agree": 9, "disagree": 0, "too_close_to_tell": 1}}, "HSE06-D3(BJ) against r²SCAN+rVV10": {"on_each_member's_sign": {"agree": 5, "disagree": 0}, "on_each_pair's_order": {"agree": 9, "disagree": 0, "too_close_to_tell": 1}, "mean_difference": 0.018, "mean_absolute_difference_as_percent_of_the_mean_size": 1.6, "mean_absolute_difference_in_changes_between_members_as_percent_of_their_mean_size": 3.0}, "rev-vdW-DF2 against r²SCAN+rVV10": {"on_each_member's_sign": {"agree": 5, "disagree": 0}, "on_each_pair's_order": {"agree": 9, "disagree": 0, "too_close_to_tell": 1}, "mean_difference": -0.136, "mean_absolute_difference_as_percent_of_the_mean_size": 12.4, "mean_absolute_difference_in_changes_between_members_as_percent_of_their_mean_size": 7.3}, "ωB97M-V against r²SCAN+rVV10": {"on_each_member's_sign": {"agree": 5, "disagree": 0}, "on_each_pair's_order": {"agree": 9, "disagree": 0, "too_close_to_tell": 1}, "mean_difference": 0.006, "mean_absolute_difference_as_percent_of_the_mean_size": 0.9, "mean_absolute_difference_in_changes_between_members_as_percent_of_their_mean_size": 4.3}, "RPBE against r²SCAN+rVV10": {"on_each_member's_sign": {"agree": 5, "disagree": 0}, "on_each_pair's_order": {"agree": 9, "disagree": 0, "too_close_to_tell": 1}, "mean_difference": -0.474, "mean_absolute_difference_as_percent_of_the_mean_size": 43.1, "mean_absolute_difference_in_changes_between_members_as_percent_of_their_mean_size": 23.8}}}, {"quantity": "the reaction energy, in eV", "methods_and_checks": ["Plane-wave PAW DFT on slabs in the DFT code, with no zero-point terms. A learned potential proposed the structures, r²SCAN+rVV10 converged them, and any other method is a single point on those. This sort of step missed our check against measurements. Against 6 measured barriers to the desorption of H₂ from Si, Ge and diamond, and of HCl and HBr from Ge, with zero-point terms added and the lowest of our mechanisms for each, r²SCAN+rVV10 was off by 0.33 eV on average (15% of their mean size), and too high in 4. On the same structures the error was 0.34 eV (15%) in HSE06-D3(BJ), 0.43 eV (19%) in rev-vdW-DF2, 0.49 eV (21%) in RPBE. Of 8 differences over 0.3 eV between those cases, r²SCAN+rVV10 had the right sign in 8, and was off by 0.63 eV (39%) on average. Most of the references rest on desorption peaks with an assumed prefactor, and are uncertain by about 15%. The largest misses, on diamond, are each for one mechanism. RPBE has no dispersion term, so can put a state that dispersion binds, as it does a large adsorbed molecule, far too high. The methods' agreement is therefore also counted without it."], "members": [{"member": "AlSb, at two top atoms that face each other across a trough (Al–Cl and Sb–H)", "note": "Its own record lists a doubt.", "r²SCAN+rVV10": 1.37, "HSE06-D3(BJ)": 1.39, "rev-vdW-DF2": 1.24, "RPBE": 0.86, "ωB97M-V": 1.39}, {"member": "GaAs, at two top atoms that face each other across a trough (Ga–Cl and As–H)", "r²SCAN+rVV10": 1.09, "HSE06-D3(BJ)": 1.11, "rev-vdW-DF2": 0.93, "RPBE": 0.52, "ωB97M-V": 1.07}, {"member": "GaSb, at two top atoms that face each other across a trough (Ga–Cl and Sb–H)", "r²SCAN+rVV10": 0.91, "HSE06-D3(BJ)": 0.94, "rev-vdW-DF2": 0.78, "RPBE": 0.4, "ωB97M-V": 0.9}, {"member": "InAs, at two top atoms that face each other across a trough (In–Cl and As–H)", "r²SCAN+rVV10": 1.05, "HSE06-D3(BJ)": 1.06, "rev-vdW-DF2": 0.89, "RPBE": 0.51, "ωB97M-V": 1.05}, {"member": "InP, at two top atoms that face each other across a trough (In–Cl and P–H)", "note": "Its own record lists a doubt.", "r²SCAN+rVV10": 1.38, "HSE06-D3(BJ)": 1.4, "rev-vdW-DF2": 1.23, "RPBE": 0.84, "ωB97M-V": 1.39}, {"member": "InSb, at two top atoms that face each other across a trough (In–Cl and Sb–H)", "r²SCAN+rVV10": 0.79, "HSE06-D3(BJ)": 0.8, "rev-vdW-DF2": 0.68, "RPBE": 0.34, "ωB97M-V": 0.8}], "agreement": {"margin": 0.03, "all methods but RPBE": {"on_each_member's_sign": {"agree": 6, "disagree": 0}, "on_each_pair's_order": {"agree": 13, "disagree": 0, "too_close_to_tell": 2}}, "all methods": {"on_each_member's_sign": {"agree": 6, "disagree": 0}, "on_each_pair's_order": {"agree": 13, "disagree": 0, "too_close_to_tell": 2}}, "HSE06-D3(BJ) against r²SCAN+rVV10": {"on_each_member's_sign": {"agree": 6, "disagree": 0}, "on_each_pair's_order": {"agree": 14, "disagree": 0, "too_close_to_tell": 1}, "mean_difference": 0.0183, "mean_absolute_difference_as_percent_of_the_mean_size": 1.7, "mean_absolute_difference_in_changes_between_members_as_percent_of_their_mean_size": 3.0}, "rev-vdW-DF2 against r²SCAN+rVV10": {"on_each_member's_sign": {"agree": 6, "disagree": 0}, "on_each_pair's_order": {"agree": 14, "disagree": 0, "too_close_to_tell": 1}, "mean_difference": -0.14, "mean_absolute_difference_as_percent_of_the_mean_size": 12.7, "mean_absolute_difference_in_changes_between_members_as_percent_of_their_mean_size": 8.2}, "ωB97M-V against r²SCAN+rVV10": {"on_each_member's_sign": {"agree": 6, "disagree": 0}, "on_each_pair's_order": {"agree": 13, "disagree": 0, "too_close_to_tell": 2}, "mean_difference": 0.00167, "mean_absolute_difference_as_percent_of_the_mean_size": 1.1, "mean_absolute_difference_in_changes_between_members_as_percent_of_their_mean_size": 6.2}, "RPBE against r²SCAN+rVV10": {"on_each_member's_sign": {"agree": 6, "disagree": 0}, "on_each_pair's_order": {"agree": 13, "disagree": 0, "too_close_to_tell": 2}, "mean_difference": -0.52, "mean_absolute_difference_as_percent_of_the_mean_size": 47.3, "mean_absolute_difference_in_changes_between_members_as_percent_of_their_mean_size": 16.5}}}]}